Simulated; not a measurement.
{"formula": "CaAu8Sn2", "space_group": "Immm", "property": "Mössbauer parameters", "of": {"nucleus": "119Sn"}, "method": {"name": "r²SCAN", "program": "dft", "known_error": "In our tests its isomer shifts missed 27 measured ones by 0.12 mm/s on average, and its splittings were typically a quarter off, and too large for tin(II)."}, "notes": ["The parameters are for atoms at rest. Velocities are for the γ ray of 23.87 keV. The splitting has the sign of eQVzz, for the excited level's tabulated quadrupole moment Q of −132 mb (Stone, IAEA, INDC(NDS)-0833, 2021).", "The isomer shift is against CaSnO₃ or SnO₂, from the density at the nucleus by a straight line that is fitted to the measured shifts of 27 sites. How well it ranks similar crystals hasn't been tested.", "Spin–orbit coupling is left out, which can move the gradients at and beside Au and Sn. In our tests it moved some heavy elements' by next to nothing, and Bi's in Bi₂Se₃ by over half."], "structure": {"cell": {"a": 4.525, "b": 5.605, "c": 18.184}, "sites": [["Ca", "2a", 0, 0, 0], ["Au", "4i", 0, 0, 0.1782], ["Au", "4j", 0.5, 0, 0.4235], ["Au", "8l", 0, 0.2593, 0.4004], ["Sn", "4j", 0.5, 0, 0.2687]], "relaxed_in": "r²SCAN", "starting_structure": "a calculated one from the Alexandria database"}, "values": {"sites": {"Sn": {"isomer_shift_mm_per_s": 2.6, "quadrupole_splitting_mm_per_s": -0.41, "Vzz_1e21_V_per_m2": 4.76, "asymmetry": 0.44, "Vzz_axis": "along b"}}}, "ground_state": {"method": "r²SCAN", "program": "dft", "energy_above_hull_meV_per_atom": 59, "magnetic_order": "none"}, "notes_on_the_results": {"notes": ["At Sn, a coarser mesh of k-points changes the quadrupole splitting by 0.03 mm/s.", "By Löwdin's projections, Sn's valence shell holds 1.76 s and 2.59 p electrons, of which the p orbital along the axis of Vzz holds 0.82 electrons, and the two across it 0.89 each on average. These counts move charge from anions to cations, so they compare only between sites with like neighbours, and to about 0.03 electron. In our tests an imbalance of under 0.2 electron followed the gradient poorly. In a few test crystals an s electron was worth about +3.6 mm/s of shift, and a p electron −0.4.", "The remaining notes are on the crystal's structure and ground state.", "The crystal's relaxation began in space group C2/m with 11 atoms in the primitive cell, and ended within 0.03 Å of the higher symmetry of space group Immm."]}, "run_times": {"this_property": ["r²SCAN single point with electric field gradients, 2 runs (11 atoms): 11 s (405 k-points) and 23 s (784 k-points) on 16 vCPUs (AMD EPYC).", "r²SCAN single point (11 atoms, 405 k-points): 19 s on 16 vCPUs (AMD EPYC).", "Together these used 14 vCPU-minutes."]}}